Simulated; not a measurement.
{"formula": "CaMnAl9", "space_group": "P6_3/mmc", "property": "magnetic moments under pressure", "method": {"name": "r²SCAN, from cells of slightly less and more volume with the shape and atoms relaxed, at 0 K", "program": "dft", "known_error": "In our tests of r²SCAN on three strongly magnetic metals, the net moment's fall with pressure was within 12% of the measured one in two of them, but three times too small in YFe₂, and in 29 crystals whose d ln m/d ln V was 1 or more, another meta-GGA found no magnetic order in half, and typically differed by a factor of two in the rest."}, "notes": ["The remaining notes are on the crystal's structure and ground state.", "r²SCAN can give a metal moments that are too large, or that the real one lacks, and can choose the wrong order."], "caution": "The crystal's structure or ground state is in some doubt; see the notes after the results.", "values": {"log_moment_slope_with_log_volume": 2.61, "hydrostatic_bulk_modulus_GPa": 73.9}, "structure": {"cell": {"a": 7.397, "c": 8.27}, "sites": [["Ca", "2b", 0, 0, 0.25], ["Mn", "2c", "1/3", "2/3", 0.25], ["Al", "6h", 0.5295, 0.059, 0.25], ["Al", "12k", 0.2084, 0.4168, 0.022]], "relaxed_in": "r²SCAN", "starting_structure": "a guess, made by putting other elements into another crystal's structure, and relaxing or resizing it with learned potentials"}, "ground_state": {"method": "r²SCAN", "program": "dft", "energy_above_hull_meV_per_atom": 55, "magnetic_order": "antiferromagnetic"}, "notes_on_the_results": {"notes": ["With 2% less and more volume (steps of 0.02 in ln V), and the shape and atoms relaxed, in the same magnetic order, the pressure changes by +1.55 and −1.41 GPa, which is a bulk modulus of 73.9 GPa. Each 1% of volume changes a by 0.39% and c by 0.22%.", "The integral of the spin density's size, which is 0.26 μB per atom, changes by −5.30% when squeezed and by +5.15% when stretched, so d ln m/d ln V is 2.61.", "The remaining notes are on the crystal's structure and ground state.", "In its magnetic order, a distortion shifts atoms by up to 0.07 Å, which is averaged out in the structure that is given."]}, "run_times": {"this_property": ["r²SCAN relaxation in a fixed cell, 7 runs (44 atoms, 144 k-points, spin-polarised): from 43 s (2 steps) to 89 s (5 steps) on 16 vCPUs (AMD EPYC), summing to 7.5 min."]}}